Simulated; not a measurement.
{"formula": "Y6Te3SeS2", "space_group": "C2/m", "property": "relaxed structure and formation energy", "method": {"name": "r²SCAN+rVV10", "program": "dft"}, "notes": ["A learned potential took the relaxation's first steps, and DFT finished it. No distortion of lower symmetry was looked for, except any that an order of spins or orbitals brings, so the crystal may be unstable against one.", "The values with spin–orbit coupling rest on a further run, with no atom moved. All the others leave it out.", "The hull is built from a list of measured and predicted phases of these elements, in the same method. Most of those were relaxed by a learned potential and then loosely by DFT, which in a few left the potential's cell as it was.", "In our tests the cohesive energies of 22 transition metals missed by 0.4 eV per atom on average, and a compound carries its elements' errors in proportion.", "The states at the Fermi level are averaged over about 0.1 eV.", "A label such as Y1 counts that element's sites, in the structure's order.", "Our list of phases has no other structure of this formula, so none was compared."], "structure": {"cell": {"a": 7.11, "b": 12.335, "c": 7.311, "beta": 108.93}, "sites": [["Y", "4i", 0.2216, 0, 0.7042], ["Y", "8j", 0.2423, 0.3272, 0.7076], ["Te", "2a", 0, 0, 0], ["Te", "4g", 0, 0.3372, 0], ["Se", "2d", 0, 0.5, 0.5], ["S", "4h", 0, 0.1675, 0.5]], "relaxed_in": "r²SCAN+rVV10", "before_relaxation": {"source": "a calculated one from the Alexandria database", "space_group": "C2/m", "cell": {"a": 7.16, "b": 12.417, "c": 7.353, "beta": 108.96}, "sites": [["Y", "4i", 0.2213, 0, 0.7039], ["Y", "8j", 0.2424, 0.3267, 0.7072], ["Te", "2a", 0, 0, 0], ["Te", "4g", 0, 0.3373, 0], ["Se", "2d", 0, 0.5, 0.5], ["S", "4h", 0, 0.1671, 0.5]]}}, "values": {"formation_energy_eV_per_atom": -1.899, "energy_above_hull_meV_per_atom": 38, "cohesive_energy_eV_per_atom": 5.44, "band_gap_eV": 0.0, "states_at_fermi_level_per_eV_per_atom": 0.3, "unenhanced_sommerfeld_coefficient_mJ_per_K2_per_mol_of_atoms": 0.72, "density_g_per_cm3": 5.8, "volume_Å3_per_atom": 25.27, "magnetic_order": "none", "formation_energy_with_spin_orbit_eV_per_atom": -1.895, "band_gap_with_spin_orbit_eV": 0.0, "states_at_fermi_level_with_spin_orbit_per_eV_per_atom": 0.3, "dimensions_of_bonding": 3, "is_polar": false, "nearest_neighbours_Å": {"Y–S": 2.73, "Y–Se": 2.84, "Y–Te": 3.06}, "neighbours": {"Y1": "2 S at 2.73 Å, 1 Se at 2.84 Å, 3 Te (1 at 3.06 and 2 at 3.14 Å) and 1 Y at 3.57 Å [YS₂SeTe₃ octahedron, angles 80 to 98°]", "Y2": "2 S at 2.73 Å, 1 Se at 2.85 Å, 3 Te (1 at 3.08 and 2 at 3.15 Å) and 1 Y at 3.61 Å [YS₂SeTe₃ octahedron, angles 81 to 97°]", "Te1": "6 Y (2 at 3.06 and 4 at 3.15 Å)", "Te2": "6 Y (2 at 3.08, 2 at 3.14 and 2 at 3.15 Å)", "Se": "6 Y (2 at 2.84 and 4 at 2.85 Å)", "S": "6 Y at 2.73 Å"}, "lowest_mixture_of_other_formulas": [{"formula": "Y2TeS", "space_group": "P6_3/mmc", "share_of_atoms": 0.667, "formation_energy_eV_per_atom": -1.982, "structure_is_by_analogy": true}, {"formula": "Y2TeSe", "space_group": "P6_3/mmc", "share_of_atoms": 0.333, "formation_energy_eV_per_atom": -1.85, "structure_is_by_analogy": true}], "energy_above_that_mixture_meV_per_atom": 38}, "notes_on_the_results": {"notes": ["Through its 3 Te, 1 Se and 2 S, each Y shares edges with 12 Y, and corners with 6 Y (Y–S/Se/Te–Y 176 to 180°).", "The formation energy is relative to hcp Y (ferromagnetic in r²SCAN+rVV10, unlike the real metal; the moments lower that metal by about 40 meV per Y atom), trigonal Te, trigonal Se and orthorhombic S₈.", "No lower state came from starting with parallel spins."], "on_the_method": {"known_error": "On compounds with a large volume per atom in our tests, it missed measured formation enthalpies by 0.06 eV per atom and volumes by 1.7% on average. Its competing phases and elements may have used any of our builds. Put on one zero, their energies agreed within 0.13 meV per atom in nine of ten, but about one magnetic run in fifty ended in another state."}}, "run_times": {"relaxation_and_ground_state": ["The learned potential PET-MAD, first guess at the structure, which DFT may not use (12 atoms): 10 s on 4 vCPUs (AMD EPYC).", "r²SCAN+rVV10 single point (12 atoms, 32 k-points, spin-polarised): 19 s on 4 vCPUs (AMD EPYC).", "r²SCAN+rVV10 single point, 4 runs (12 atoms): from 8 s (5×5×5 k-mesh, light settings) to 14 s (288 k-points) on 16 vCPUs (AMD EPYC), summing to 45 s.", "r²SCAN+rVV10 relaxation (12 atoms, 135 k-points, 5 steps): 15 s on 16 vCPUs (AMD EPYC).", "r²SCAN+rVV10 single point with band energies (12 atoms, 160 k-points, bands at 227 k-points): 15 s on 16 vCPUs (AMD EPYC).", "r²SCAN+rVV10 single point with density of states (12 atoms, 4×4×4 k-mesh, 8×8×8 k-mesh for the density of states): 13 s on 16 vCPUs (AMD EPYC).", "r²SCAN+rVV10+SOC single point with density of states (12 atoms, 4×4×4 k-mesh, 8×8×8 k-mesh for the density of states): 52 s on 16 vCPUs (AMD EPYC).", "Together these used 39 vCPU-minutes."]}}